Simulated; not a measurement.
{"series": "Binding of C₂H₄NO₂⁻, to give Ga(III) with n × glycinate, at a net charge of +3 − n", "what_changes": "the number of ligands, n", "about": "These values are gathered from the members' own records, and the series may have further members that aren't given here. A pair of members is compared in the methods that have both. The methods disagree on it if two put it in opposite orders, each by more than any stated margin, and it's otherwise too close to tell if one is within that margin. Signs are counted likewise. A percentage is null where the mean size is within the margin. Agreement between methods doesn't show that they're right.", "quantities": [{"quantity": "log₁₀ K of binding, with 12 outer waters", "methods_and_checks": ["Single points in def2-TZVPD and SMD water, with any CCSD(T) in a local approximation (DLPNO) and near its basis limit, on B3LYP-D4's structures and vibrations of the lowest forms that a learned potential proposed, at 25 °C. Any CCSD(T) has ωB97M-V's outer waters. All methods share their arrangements, which scatter by about 6 kJ/mol a solute, so small differences between members may be chance. Against 553 binding constants that were measured, or follow from measured constants, ωB97M-V's values with 12 outer waters were 2.5 powers of ten off on average (50% of their mean size), with a mean error of +1.8. The other methods' average misses were: PBE0-D3(BJ) 3.3, r²SCAN-D4 2.9, CCSD(T) 2.5 (on 131). Between like-charged cases that differ only in the ion or the ligand, the 2741 changes were off by 67% of their measured mean size, and 92% of the 1754 of a power of ten or more had the right sign. Within one oxidation state, the 2708 changes were off by 67% of their measured mean size, and 92% of the 1736 of a power of ten or more had the right sign. The check of ωB97M-V, whose marks were 2 powers of ten, 50% and 85%, was missed."], "members": [{"member": "n = 1", "note": "[Ga(H₂O)₆]³⁺ + C₂H₄NO₂⁻ ⇌ [Ga(C₂H₄NO₂)(H₂O)₄]²⁺ + 2 H₂O.", "ωB97M-V": 9.1, "PBE0-D3(BJ)": 10.3, "r²SCAN-D4": 8.4, "CCSD(T)": 11.6}, {"member": "n = 2", "note": "[Ga(C₂H₄NO₂)(H₂O)₄]²⁺ + C₂H₄NO₂⁻ ⇌ [Ga(C₂H₄NO₂)₂(H₂O)₂]⁺ + 2 H₂O.", "ωB97M-V": 9.1, "PBE0-D3(BJ)": 9.5, "r²SCAN-D4": 7.7, "CCSD(T)": 10.5}, {"member": "n = 3", "note": "[Ga(C₂H₄NO₂)₂(H₂O)₂]⁺ + C₂H₄NO₂⁻ ⇌ [Ga(C₂H₄NO₂)₃] + 2 H₂O.", "ωB97M-V": 9.1, "PBE0-D3(BJ)": 9.7, "r²SCAN-D4": 7.8}], "agreement": {"margin": 0.5, "all methods": {"on_each_member's_sign": {"agree": 3, "disagree": 0}, "on_each_pair's_order": {"agree": 0, "disagree": 0, "too_close_to_tell": 3}}, "PBE0-D3(BJ) against ωB97M-V": {"on_each_member's_sign": {"agree": 3, "disagree": 0}, "on_each_pair's_order": {"agree": 0, "disagree": 0, "too_close_to_tell": 3}, "mean_difference": 0.733, "mean_absolute_difference_as_percent_of_the_mean_size": 8.1, "mean_absolute_difference_in_changes_between_members_as_percent_of_their_mean_size": null}, "r²SCAN-D4 against ωB97M-V": {"on_each_member's_sign": {"agree": 3, "disagree": 0}, "on_each_pair's_order": {"agree": 0, "disagree": 0, "too_close_to_tell": 3}, "mean_difference": -1.13, "mean_absolute_difference_as_percent_of_the_mean_size": 12.5, "mean_absolute_difference_in_changes_between_members_as_percent_of_their_mean_size": null}, "CCSD(T) against ωB97M-V": {"on_each_member's_sign": {"agree": 2, "disagree": 0}, "on_each_pair's_order": {"agree": 0, "disagree": 0, "too_close_to_tell": 1}, "mean_difference": 1.95, "mean_absolute_difference_as_percent_of_the_mean_size": 21.4, "mean_absolute_difference_in_changes_between_members_as_percent_of_their_mean_size": null}}}, {"quantity": "log₁₀ K of binding, with no outer waters", "methods_and_checks": ["Single points in def2-TZVPD and SMD water, with any CCSD(T) in a local approximation (DLPNO) and near its basis limit, on B3LYP-D4's structures and vibrations of the lowest forms that a learned potential proposed, at 25 °C. Each species' form was chosen by ωB97M-V, allowing for outer waters, and so needn't be its lowest without them, or in another method. Against 553 binding constants that were measured, or follow from measured constants, ωB97M-V's values with no outer waters were 9.3 powers of ten off on average (185% of their mean size), with a mean error of +9.3. The other methods' average misses were: PBE0-D3(BJ) 10.0, r²SCAN-D4 10.1, LC-ωPBE-D3(BJ) 10.4, CCSD(T) 9.1 (on 188). Between like-charged cases that differ only in the ion or the ligand, the 2741 changes were off by 121% of their measured mean size, and 93% of the 1754 of a power of ten or more had the right sign. Within one oxidation state, the 2708 changes were off by 120% of their measured mean size, and 93% of the 1736 of a power of ten or more had the right sign. The check of ωB97M-V, whose marks were 2 powers of ten, 50% and 85%, was missed."], "members": [{"member": "n = 1", "note": "[Ga(H₂O)₆]³⁺ + C₂H₄NO₂⁻ ⇌ [Ga(C₂H₄NO₂)(H₂O)₄]²⁺ + 2 H₂O.", "ωB97M-V": 21.9, "PBE0-D3(BJ)": 22.8, "r²SCAN-D4": 21.9, "LC-ωPBE-D3(BJ)": 23.3, "CCSD(T)": 24.3}, {"member": "n = 2", "note": "[Ga(C₂H₄NO₂)(H₂O)₄]²⁺ + C₂H₄NO₂⁻ ⇌ [Ga(C₂H₄NO₂)₂(H₂O)₂]⁺ + 2 H₂O.", "ωB97M-V": 19.7, "PBE0-D3(BJ)": 20.5, "r²SCAN-D4": 19.6, "LC-ωPBE-D3(BJ)": 21.3, "CCSD(T)": 21.1}, {"member": "n = 3", "note": "[Ga(C₂H₄NO₂)₂(H₂O)₂]⁺ + C₂H₄NO₂⁻ ⇌ [Ga(C₂H₄NO₂)₃] + 2 H₂O.", "ωB97M-V": 17.0, "PBE0-D3(BJ)": 17.6, "r²SCAN-D4": 16.8, "LC-ωPBE-D3(BJ)": 18.4}], "agreement": {"margin": 0.5, "all methods": {"on_each_member's_sign": {"agree": 3, "disagree": 0}, "on_each_pair's_order": {"agree": 3, "disagree": 0}}, "PBE0-D3(BJ) against ωB97M-V": {"on_each_member's_sign": {"agree": 3, "disagree": 0}, "on_each_pair's_order": {"agree": 3, "disagree": 0}, "mean_difference": 0.767, "mean_absolute_difference_as_percent_of_the_mean_size": 3.9, "mean_absolute_difference_in_changes_between_members_as_percent_of_their_mean_size": 6.1}, "r²SCAN-D4 against ωB97M-V": {"on_each_member's_sign": {"agree": 3, "disagree": 0}, "on_each_pair's_order": {"agree": 3, "disagree": 0}, "mean_difference": -0.1, "mean_absolute_difference_as_percent_of_the_mean_size": 0.5, "mean_absolute_difference_in_changes_between_members_as_percent_of_their_mean_size": 4.1}, "LC-ωPBE-D3(BJ) against ωB97M-V": {"on_each_member's_sign": {"agree": 3, "disagree": 0}, "on_each_pair's_order": {"agree": 3, "disagree": 0}, "mean_difference": 1.47, "mean_absolute_difference_as_percent_of_the_mean_size": 7.5, "mean_absolute_difference_in_changes_between_members_as_percent_of_their_mean_size": 4.1}, "CCSD(T) against ωB97M-V": {"on_each_member's_sign": {"agree": 2, "disagree": 0}, "on_each_pair's_order": {"agree": 1, "disagree": 0}, "mean_difference": 1.9, "mean_absolute_difference_as_percent_of_the_mean_size": 9.1, "mean_absolute_difference_in_changes_between_members_as_percent_of_their_mean_size": 45.5}}}, {"quantity": "the product's shortest bond from the centre to that ligand, in Å", "methods_and_checks": ["B3LYP-D4 in C-PCM water, with no outer waters. Each species' form was chosen by ωB97M-V, allowing for outer waters, and so needn't be its lowest without them, or in another method."], "members": [{"member": "n = 1", "note": "In [Ga(C₂H₄NO₂)(H₂O)₄]²⁺.", "B3LYP-D4": 1.932}, {"member": "n = 2", "note": "In [Ga(C₂H₄NO₂)₂(H₂O)₂]⁺.", "B3LYP-D4": 1.953}, {"member": "n = 3", "note": "In [Ga(C₂H₄NO₂)₃].", "B3LYP-D4": 1.994}]}]}